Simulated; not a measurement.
{"formula": "NaSrCeF6", "space_group": "P3", "property": "band gap", "method": {"name": "HSE06, without phonons or spin–orbit coupling", "program": "dft", "known_error": "We have no test on such magnets, and in our tests on 44 magnetic insulators of 3d metals HSE06 missed the measured gap by 0.7 eV on average."}, "notes": ["Whether the gap is direct is judged in the zone of the magnetic cell, which is twice as large as the crystal's primitive cell and folds its bands.", "The remaining notes are on the crystal's structure and ground state.", "r²SCAN+U can choose the wrong magnetic order, or give one to a crystal that really has none."], "caution": "The crystal's structure or ground state is in some doubt; see the notes after the results.", "values": {"band_gap_eV": 4.84, "gap_type": "direct", "least_direct_gap_eV": 4.84, "sizes_of_the_largest_moments_within_atomic_spheres_μB": {"Ce": 0.95}}, "structure": {"cell": {"a": 6.173, "c": 3.802}, "sites": [["Na", "1a", 0, 0, 0], ["Sr", "1b", "1/3", "2/3", 0.2383], ["Ce", "1c", "2/3", "1/3", 0.7196], ["F", "3d", 0.0742, 0.6968, 0.7359], ["F", "3d", 0.3926, 0.0961, 0.2225]], "relaxed_in": "r²SCAN+U (U = 1 eV on Ce)", "starting_structure": "a calculated one, made by putting other elements into a structure from the Materials Project or the Crystallography Open Database and relaxing it with the learned potential PET-OMat"}, "ground_state": {"method": "r²SCAN+U", "program": "dft", "energy_above_hull_meV_per_atom": 0, "band_gap_eV": 2.05, "magnetic_order": "antiferromagnetic", "kind_of_order_is_decided_in_this_method": false}, "notes_on_the_results": {"notes": ["The remaining notes are on the crystal's structure and ground state.", "The magnetic order is undecided, since the lowest states are too close to rank with confidence.", "The gap depends on the order: in r²SCAN+U and on the same k-points, another state, with a net moment of 1.0 μB per formula unit, has a gap that is 0.10 eV narrower."]}, "run_times": {"this_property": ["HSE06 single point with band energies, with its SCF unconverged (18 atoms, 36 k-points, bands at 4 k-points, spin-polarised): 63 s on 16 vCPUs (Intel Xeon).", "HSE06 single point with band energies (18 atoms, 36 k-points, bands at 4 k-points, spin-polarised): 3.5 min on 16 vCPUs (Intel Xeon).", "Together these used 72 vCPU-minutes."]}}